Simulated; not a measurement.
{"material": "amorphous Ti₆₄Y₃₆ oxide", "nominal_atomic_percent": {"O": 64.54, "Ti": 22.7, "Y": 12.77}, "how_its_cells_were_made": "The learned potential PET-MAD-S 1.6 cooled 6 melts of about 100 atoms (starting temperature 3000 to 3700 K) at 67 to 220 K/ps, with its pressure corrected to DFT's, to 45% of their starting temperature, and then to 300 K in a few ps. VASP, in r²SCAN+rVV10 without spin, then relaxed each glass's atoms and volume at 0 K. Springs kept the hot anions from pairing. So fast a quench leaves more disorder than a real glass has, and the composition may really crystallise or unmix.", "cell": "Number 6 of 6. One cell's values scatter about the glass's.", "atoms_in_the_cell": {"O": 64, "Ti": 23, "Y": 12}, "structure": {"method": "A learned potential's quench, last relaxed in r²SCAN+rVV10 by our DFT code.", "cubic_cell_side_angstrom": 10.599, "positions_angstrom": {"O": [[4.13, 2.77, 1.69], [5.36, 8.49, 5.63], [1.68, 9.33, 2.78], [0.81, 6.18, 0.27], [4.41, 2.93, 9.17], [4.66, 5.45, 5.72], [2.03, 2.69, 10.48], [8.75, 7.14, 9.69], [0.37, 10.13, 0.52], [0.27, 7.88, 4.12], [2.18, 5.1, 7.04], [7.96, 5.66, 1.69], [5.89, 4.7, 3.15], [10.45, 1.62, 9.81], [6.4, 6.62, 10.5], [8.58, 1.36, 5.2], [2.37, 0.09, 8.94], [4.84, 9.52, 0.7], [4.35, 9.29, 8.06], [10.37, 0.43, 7.37], [9.19, 0.12, 2.39], [0.11, 2.16, 1.93], [2.51, 6.41, 3.25], [10.35, 4.05, 8.85], [2.7, 7.6, 5.83], [6.07, 2.37, 4.83], [8.44, 2.38, 7.71], [5.18, 6.56, 8.1], [1.71, 2.23, 7.56], [1.55, 3.01, 4.46], [1.92, 4.35, 1.77], [8.07, 3.18, 3.05], [5.93, 0.82, 9.32], [8.5, 2.69, 0.32], [9.85, 8.04, 1.56], [7.55, 7.67, 7.19], [5.52, 0.32, 6.39], [5.87, 3.9, 0.49], [3.94, 8.67, 3.58], [8.74, 9.25, 4.27], [6.26, 10.53, 3.88], [3.75, 2.95, 6.11], [7.54, 4.44, 5.7], [2.65, 7.25, 8.4], [0.45, 8.34, 9.11], [3.05, 10.44, 5.88], [10.36, 3.33, 6.33], [3.46, 5.4, 10.41], [7.19, 8.58, 1.6], [7.79, 10.29, 6.94], [7.55, 4.88, 8.44], [9.72, 5.92, 7.01], [2.53, 8.1, 0.72], [0.23, 0.2, 4.47], [6.04, 2.73, 7.27], [6.6, 8.77, 9.18], [2.65, 0.49, 1.12], [9.59, 5.1, 4.13], [7.3, 6.74, 4.08], [4.55, 6.52, 1.76], [10.2, 8.74, 6.53], [3.89, 0.54, 3.27], [7.0, 0.67, 1.43], [8.42, 10.42, 10.13]], "Ti": [[7.89, 4.95, 3.62], [5.96, 9.17, 7.22], [9.59, 10.38, 5.76], [2.11, 7.89, 4.06], [5.47, 3.7, 5.85], [10.47, 9.49, 3.13], [2.47, 5.97, 1.34], [7.01, 6.61, 8.64], [0.72, 8.3, 0.33], [8.81, 4.35, 7.03], [9.18, 1.07, 0.7], [7.53, 9.9, 2.85], [4.49, 10.14, 4.83], [1.94, 3.41, 6.19], [10.43, 2.22, 7.97], [3.55, 6.38, 7.0], [8.26, 7.28, 0.86], [1.53, 0.84, 10.3], [5.98, 5.43, 1.34], [3.71, 3.55, 0.06], [3.52, 9.76, 1.98], [6.48, 10.21, 10.46], [7.18, 1.41, 6.35]], "Y": [[6.83, 2.92, 9.38], [6.06, 2.31, 2.63], [0.04, 3.78, 0.44], [3.99, 1.26, 7.78], [8.98, 9.08, 8.47], [4.37, 7.71, 9.92], [0.69, 6.05, 8.56], [1.9, 9.19, 7.39], [2.3, 2.17, 2.6], [9.94, 2.7, 4.07], [5.15, 6.78, 4.03], [9.07, 7.18, 5.3]]}}, "density": {"method": "The volume that VASP's r²SCAN+rVV10 gave after the learned potential's quench.", "known_error": "It was 4% from the measured density (root mean square) in 45 oxide glasses and dense films.", "g_per_cm3": 4.45}, "thermal_conductivity": {"method": "Calculated by the harmonic theory of Allen and Feldman, in r²SCAN+rVV10 without spin, by our plane-wave PAW DFT code. That relaxed the cell's atoms again at its volume, to 0.003 eV/Å, and found its force constants by perturbation theory, at 500 eV and Γ. They were interpolated to 4×4×4 wavevectors, with the long-ranged forces of the Born charges. A mode's diffusivity sums its couplings to the others by the heat flux, and we gave that sum's delta function a Gaussian's standard deviation of 1.2 meV, which is four spacings of the lower half of the modes. The modes have Bose–Einstein statistics, and the structure is frozen at every temperature. Anharmonicity, the long free paths of sound waves, any electrons' heat and a film's interfaces are left out.", "known_error": "It usually reads low, and it failed its check on films. For about 55 bulk oxide glasses at room temperature, it gave a median 0.8 of the measured value, and 0.65 to 1.1 for eight in ten. About a quarter of those were measured as diffusivities, which we multiplied by our own heat capacities. For 19 oxide and nitride films the median was 0.8 too, but that range was 0.5 to 1.6, and it predicted the changes between one laboratory's films no better than assuming none. In–Zn and In–Ga–Zn oxides read 0.45 to 0.75, and no oxide of Hf or Zr could be checked. Other temperatures are nearly unchecked, and the cold values can be much lower still, as Si₃N₄'s was at 100 K.", "at_300_k_w_per_m_k": 1.09, "along_x_y_and_z_at_300_k_w_per_m_k": [1.14, 1.02, 1.1], "by_temperature_w_per_m_k": {"100 K": 0.501, "150 K": 0.726, "200 K": 0.888, "250 K": 1.0, "300 K": 1.09, "400 K": 1.19, "500 K": 1.25, "600 K": 1.28}}, "dielectric_response": {"method": "Perturbation theory in r²SCAN+rVV10 by our DFT code, on a shifted 2×2×2 mesh, with the ions' part from the harmonic modes at Γ. One soft mode can dominate that part in a cell.", "known_error": "These weren't themselves checked against measurements. In 356 oxide cells both constants were a median 2% above those of a method in VASP, whose static constant erred by about 25% against measured oxides. That one was 1.6 to 1.8 times too high for five of nine films with much La or Zr, and only 0.4 to 0.6 of the four highest measured constants, those of Nb₂O₅, SrTa₂O₆, LaLuO₃ and a bismuth borate.", "electronic_dielectric_constant": 4.87, "static_dielectric_constant": 27.1, "mean_born_charges_e": {"O": -2.53, "Ti": 4.91, "Y": 4.07}}, "notes_on_the_results": {"remarks": ["1 of the 6 melts showed Bragg peaks at first, and ended amorphous only when cooled again, faster."]}, "run_times": ["r²SCAN+rVV10 relaxation, perturbation theory with a field and Allen–Feldman sums in our DFT code (99 atoms): 494 s on 16 vCPUs (AMD EPYC)."]}